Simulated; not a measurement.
{"material": "amorphous Al₇₆Si₂₄ oxynitride with 23% N", "family": "amorphous high-κ oxides", "design": {"base": "Al", "second": "Si", "second_percent": 24, "third": null, "third_percent": 0, "fourth": null, "fourth_percent": 0, "nitrogen": 23}, "nominal_atomic_percent": {"Al": 30.98, "N": 13.62, "O": 45.61, "Si": 9.78}, "method": "One cell of this glass, which learned potentials quenched from the melt and DFT then relaxed. One cell's values scatter about the glass's. Springs kept the hot anions from pairing. So fast a quench leaves more disorder than a real glass has, and the composition may really crystallise or unmix. VASP then calculated the cells in r²SCAN+rVV10 at one k-point, without spin. A cell counts as relaxed if no force is over 0.15 eV/Å. A learned potential proposes how the ions follow a strain or a field, and directions in which it slides are pinned. That can leave one cell's modulus a fifth too high. The moduli are Voigt's averages, an upper bound. Neighbours are counted within 1.32 times the cation's usual distance to its three nearest anions, and their means are over the cations. The mean bond length averages each kind of bond's median. The formation energy is from the elements' crystals and molecules, whose runs had their own cutoff and k-meshes, with no correction. The electrons' responses are plain r²SCAN's. The spectrum is of independent electrons on a finer mesh, with the empty bands raised by HSE06's shift. Tauc's line is fitted where α is 30,000 to 200,000 per cm, and no gap is given where it ends well below the cells' lowest transitions. The index is at 633 nm, from ε∞ in a finite field, with that spectrum's dispersion.", "check_against_measurements": {"summary": "Against measurements on dense films and bulk glasses of oxides and oxynitrides, this method's mean error, and its root-mean-square error in a change, were: density 1% low and 5% (45 cases); Young's modulus 18% low and 21% (29 cases); index 1% high and 3% (34 cases); dielectric constant κ 3% low and 37% (76 cases); Tauc gap 13% low and 23% (31 cases, and 1 with no value). Over amorphous materials of all sorts, they were 1% high and 2% for 50 bond lengths, and 1% high and 13% for 53 coordination numbers. No formation energy or thermal conductivity was compared.", "properties": {"density": {"bar": "met", "least_change_taken_as_resolved": "12%"}, "Young's modulus": {"bar": "missed, with an error in a change of 21% (23% among films), against a bar of 11% and 64% for predicting no change", "least_change_taken_as_resolved": "26%"}, "refractive index": {"bar": "missed, with an error in a change of 4.1% among films, against a bar of 3.5% and 19% for predicting no change", "least_change_taken_as_resolved": "7%"}, "dielectric constant κ": {"bar": "missed, with an error in a change of 37% (45% among films), against a bar of 15% and 90% for predicting no change", "least_change_taken_as_resolved": "57%"}, "Tauc gap": {"bar": "missed, with an error in a change of 23%, against a bar of 9% and 39% for predicting no change", "least_change_taken_as_resolved": "26%"}, "mean bond length": {"bar": "missed, with an error in a change of 2.7% among films, against a bar of 2% and 22% for predicting no change", "least_change_taken_as_resolved": "4%"}, "mean coordination number": {"bar": "missed, with an error in a change of 13% (15% among films), against a bar of 10% and 69% for predicting no change", "least_change_taken_as_resolved": "17%"}}}, "atoms_in_the_cell": {"Al": 32, "N": 14, "O": 47, "Si": 10}, "density_g_per_cm3": 2.962, "mean_coordination": 4.31, "mean_bond_length_angstrom": 1.795, "formation_energy_ev_per_atom": -2.66, "static_dielectric_constant": 8.982, "refractive_index": 1.733, "tauc_gap_ev": 5.013, "electronic_dielectric_constant": 2.945, "hse06_gap_between_levels_at_gamma_ev": 4.41, "failures": ["It gave no elastic constants. They came out unstable, which this method's noise can cause."], "structure_from_the_learned_potential": {"cubic_cell_side_angstrom": 10.553, "positions_angstrom": {"Al": [[1.179, 5.565, 9.368], [1.488, 5.665, 6.157], [0.831, 6.955, 3.048], [6.91, 4.716, 7.32], [6.873, 4.43, 3.49], [5.683, 2.575, 8.712], [3.131, 7.814, 8.522], [7.731, 9.637, 5.023], [2.011, 4.38, 1.801], [3.222, 6.999, 0.821], [7.51, 7.963, 1.002], [4.604, 9.431, 4.333], [1.894, 3.266, 4.708], [7.951, 3.061, 1.407], [5.952, 7.158, 3.675], [2.832, 2.984, 10.097], [0.065, 10.053, 4.079], [0.459, 0.634, 6.536], [10.035, 4.538, 3.209], [8.723, 6.48, 5.188], [8.577, 0.91, 7.737], [9.338, 6.097, 8.112], [5.839, 10.533, 7.029], [5.821, 6.394, 9.744], [3.199, 0.664, 8.298], [3.482, 1.516, 2.566], [3.373, 6.158, 3.882], [7.403, 8.856, 8.674], [3.984, 5.087, 7.911], [4.683, 4.185, 5.009], [9.873, 8.438, 6.884], [4.836, 4.493, 1.721]], "N": [[5.06, 5.286, 3.45], [7.688, 0.12, 9.109], [7.963, 1.244, 1.355], [2.913, 4.803, 5.116], [7.051, 2.874, 7.471], [7.427, 0.638, 6.115], [3.175, 2.0, 4.328], [3.72, 8.792, 0.863], [0.624, 8.748, 2.823], [2.42, 6.152, 2.276], [2.242, 0.798, 6.822], [3.477, 3.153, 1.501], [2.771, 9.743, 4.567], [6.27, 3.175, 4.742]], "O": [[10.177, 5.923, 4.303], [1.014, 3.682, 3.17], [2.257, 5.437, 7.814], [5.879, 10.302, 0.453], [1.73, 4.385, 0.038], [3.182, 9.539, 8.992], [0.541, 9.111, 5.66], [4.249, 3.66, 9.004], [2.677, 8.038, 6.872], [0.102, 6.742, 6.937], [10.427, 5.686, 1.861], [9.053, 3.998, 0.436], [8.778, 7.835, 8.194], [4.508, 6.669, 8.573], [1.749, 2.772, 8.607], [4.302, 7.658, 4.11], [6.239, 8.929, 7.391], [2.398, 0.332, 1.744], [4.91, 1.1, 8.058], [8.77, 10.223, 3.695], [8.54, 3.722, 3.099], [0.305, 1.045, 4.855], [3.051, 1.105, 10.035], [6.32, 8.846, 4.456], [0.832, 3.783, 6.134], [8.036, 6.347, 1.137], [8.703, 8.222, 5.52], [6.693, 7.911, 10.003], [4.729, 0.17, 5.655], [10.428, 0.507, 2.065], [8.617, 9.222, 1.252], [7.395, 6.144, 4.073], [1.204, 9.602, 0.129], [8.315, 5.538, 6.646], [6.466, 3.895, 1.799], [1.808, 7.066, 4.735], [2.221, 6.993, 9.865], [4.724, 5.913, 0.57], [10.043, 1.991, 7.462], [10.057, 6.266, 9.882], [6.392, 2.261, 10.236], [9.776, 10.164, 7.335], [10.389, 4.547, 8.368], [6.94, 5.347, 8.935], [6.077, 8.155, 2.062], [5.218, 4.855, 6.654], [4.783, 10.494, 2.794]], "Si": [[0.517, 3.247, 7.692], [2.08, 8.537, 5.472], [5.099, 9.436, 1.552], [7.044, 0.797, 10.525], [1.006, 9.925, 1.709], [9.331, 5.562, 0.618], [6.931, 2.253, 5.914], [8.846, 0.037, 2.059], [3.1, 0.653, 5.38], [2.794, 10.04, 0.048]]}}, "structure_relaxed_by_dft": {"cubic_cell_side_angstrom": 10.546, "positions_angstrom": {"Al": [[1.186, 5.565, 9.355], [1.521, 5.678, 6.172], [0.825, 6.945, 3.039], [6.92, 4.717, 7.326], [6.874, 4.434, 3.475], [5.69, 2.577, 8.714], [3.142, 7.822, 8.517], [7.727, 9.62, 5.03], [1.998, 4.376, 1.793], [3.216, 6.995, 0.813], [7.5, 7.945, 1.005], [4.607, 9.424, 4.33], [1.921, 3.286, 4.711], [7.92, 3.056, 1.38], [5.944, 7.152, 3.675], [2.842, 2.99, 10.102], [0.05, 10.013, 4.082], [0.445, 0.629, 6.524], [10.025, 4.524, 3.214], [8.714, 6.477, 5.181], [8.568, 0.924, 7.742], [9.341, 6.09, 8.11], [5.82, 10.526, 7.03], [5.822, 6.391, 9.745], [3.177, 0.708, 8.293], [3.471, 1.515, 2.561], [3.37, 6.161, 3.877], [7.403, 8.854, 8.679], [3.995, 5.091, 7.915], [4.713, 4.229, 5.022], [9.877, 8.43, 6.899], [4.826, 4.494, 1.722]], "N": [[5.064, 5.294, 3.447], [7.686, 0.122, 9.111], [7.929, 1.239, 1.379], [2.939, 4.813, 5.128], [7.053, 2.869, 7.463], [7.421, 0.632, 6.111], [3.152, 1.987, 4.316], [3.718, 8.784, 0.836], [0.612, 8.739, 2.809], [2.418, 6.147, 2.268], [2.228, 0.801, 6.804], [3.474, 3.156, 1.499], [2.776, 9.722, 4.571], [6.272, 3.185, 4.74]], "O": [[10.158, 5.923, 4.293], [1.024, 3.692, 3.178], [2.267, 5.411, 7.827], [5.849, 10.314, 0.442], [1.73, 4.386, 0.033], [3.162, 9.552, 8.962], [0.548, 9.088, 5.665], [4.258, 3.663, 9.002], [2.682, 7.979, 6.858], [0.121, 6.738, 6.953], [10.424, 5.664, 1.857], [9.039, 3.98, 0.41], [8.773, 7.825, 8.197], [4.514, 6.676, 8.575], [1.758, 2.742, 8.614], [4.292, 7.655, 4.104], [6.225, 8.925, 7.405], [2.387, 0.322, 1.743], [4.901, 1.116, 8.051], [8.758, 10.186, 3.694], [8.529, 3.715, 3.084], [0.267, 1.014, 4.845], [3.061, 1.112, 10.043], [6.316, 8.831, 4.462], [0.852, 3.779, 6.134], [8.036, 6.333, 1.137], [8.706, 8.211, 5.529], [6.684, 7.908, 10.002], [4.726, 0.182, 5.647], [10.406, 0.51, 2.05], [8.59, 9.217, 1.247], [7.393, 6.146, 4.063], [1.19, 9.608, 0.106], [8.32, 5.534, 6.642], [6.455, 3.906, 1.789], [1.803, 7.046, 4.719], [2.218, 6.999, 9.849], [4.718, 5.911, 0.569], [10.035, 1.994, 7.453], [10.06, 6.262, 9.877], [6.417, 2.28, 10.235], [9.758, 10.158, 7.33], [10.392, 4.542, 8.363], [6.947, 5.345, 8.941], [6.062, 8.142, 2.056], [5.237, 4.875, 6.663], [4.772, 10.48, 2.788]], "Si": [[0.532, 3.24, 7.688], [2.086, 8.514, 5.465], [5.092, 9.428, 1.541], [7.039, 0.797, 10.523], [0.989, 9.921, 1.694], [9.329, 5.544, 0.61], [6.918, 2.245, 5.906], [8.826, 0.034, 2.065], [3.087, 0.65, 5.369], [2.793, 10.037, 0.033]]}}, "run_times": ["melt and quench on the learned potential PET-MAD-S 1.6 (with VASP's single points, to correct its pressure), 6 runs (103 atoms): 3,864 to 8,175 s each on 4 vCPUs (AMD EPYC, Intel Xeon).", "r²SCAN+rVV10 relaxation in VASP, 6 runs (103 atoms): 171 to 315 s each on 16 vCPUs (AMD EPYC, Intel Xeon).", "r²SCAN response to a field in VASP, 4 runs (103 atoms): 469 to 997 s each on 16 vCPUs (AMD EPYC, Intel Xeon).", "r²SCAN+rVV10 force constants in VASP, 4 runs (103 atoms): 338 to 977 s each on 16 vCPUs (AMD EPYC, Intel Xeon).", "r²SCAN+rVV10 elastic constants in VASP, with no result: 786 s on 16 vCPUs (AMD EPYC).", "HSE06 levels in VASP, 4 runs (103 atoms): 137 to 350 s each on 16 vCPUs (AMD EPYC).", "r²SCAN optical spectrum in VASP, 4 runs (103 atoms): 425 to 549 s each on 16 vCPUs (AMD EPYC, Intel Xeon).", "r²SCAN+rVV10 elastic constants in VASP, 5 runs (103 atoms): 556 to 834 s each on 16 vCPUs (AMD EPYC, Intel Xeon)."]}